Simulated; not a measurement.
{"formula": "Ca2SeAt2", "space_group": "R-3m", "property": "spin–orbit splittings at the band edges", "method": {"name": "r²SCAN with spin–orbit coupling", "program": "dft", "known_error": "In our tests on 11 semiconductors with no atom heavier than tellurium, r²SCAN's split-off energies were typically 5% under the measured ones (in Carrier and Wei, arXiv:cond-mat/0403409), while its gaps are usually too narrow, and its spin splittings have had only one test against measurement (Sakano et al., arXiv:1205.3005)."}, "notes": ["The bands, and so the gap, were made self-consistent with spin–orbit coupling, with no atom moved.", "The crystal has an inversion, which with time reversal keeps every level twofold, so no band's spins are split.", "Coordinates of k are in the reciprocal axes of the conventional cell.", "The remaining notes are on the crystal's structure and ground state.", "Nearly all the compounds of At from which the hull is built are copies of like elements' compounds, so a missing competing phase is likelier than usual.", "Spin–orbit coupling, left out unless a result names it, is strong in At. In our r²SCAN tests it raised four astatides' formation energies by 0.2 eV per At atom, lowered KAtF₄'s by as much, and narrowed the astatides' gaps by up to 0.9 eV.", "The gap in r²SCAN+rVV10 is typically 20 to 30% too narrow, by our tests.", "With spin–orbit coupling a gap in r²SCAN+rVV10 is usually too narrow, so it needn't be nearer the real one than the gap without."], "structure": {"cell": {"a": 4.354, "c": 32.192}, "sites": [["Ca", "6c", 0, 0, 0.3846], ["Se", "3a", 0, 0, 0], ["At", "6c", 0, 0, 0.2211]], "relaxed_in": "r²SCAN+rVV10", "starting_structure": "a guess, made by putting other elements into another crystal's structure, with its cell estimated from like compounds, by learned potentials and a fit to DFT's volumes"}, "values": {"r²SCAN_gap_without_the_coupling_eV": 2.77, "r²SCAN_gap_with_the_coupling_eV": 1.93, "valence_top_at": "Γ", "conduction_bottom_at": "zone-boundary point k = (0.5, 0, 0.5)", "valence_spin_splitting_meV": 0, "valence_spin_splitting_coefficient_α_eV_Å": 0, "conduction_spin_splitting_meV": 0, "conduction_spin_splitting_coefficient_α_eV_Å": 0}, "ground_state": {"method": "r²SCAN+rVV10", "program": "dft", "energy_above_hull_meV_per_atom": 22, "magnetic_order": "none"}, "notes_on_the_results": {"notes": ["Without the coupling, neither edge is a threefold level that lies clear of the other bands, so no split-off energy is given."]}, "run_times": {"this_property": ["r²SCAN single point, 2 runs (5 atoms): 9 s (64 k-points) and 21 s (338 k-points) on 4 vCPUs (Intel Xeon).", "r²SCAN single point with band energies, 3 runs (5 atoms, 64 k-points): from 9 s (bands at 12 k-points) to 17 s (bands at 49 k-points) on 4 vCPUs (Intel Xeon), summing to 36 s.", "r²SCAN+SOC single point with band energies (5 atoms, 64 k-points, with a search for the band edges over many further k-points): 83 s on 16 vCPUs (Intel Xeon).", "Together these used 27 vCPU-minutes."]}}